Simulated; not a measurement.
{"formula": "Ti4FeGe3", "space_group": "I4/mcm", "property": "Bader charges", "method": {"name": "r²SCAN, with Bader's analysis of the density", "program": "our DFT code", "known_error": "In our tests on over 100 crystals, our DFT code's and VASP's mean charges of an element differed by 0.01 e in the median, and by about 0.3 e at most, in perchlorates, where our DFT code's match a calculation with all the electrons."}, "notes": ["A Bader charge is not an oxidation state: in a salt it's usually smaller, and in an alloy it also counts how the atoms share the space.", "Our own script averages the atoms' charges, and gives any maximum of the density on a bond between two like atoms of a non-metal or metalloid to those atoms.", "Electrons between the atoms, as in an electride, count as an atom's unless the density has a maximum there.", "The remaining notes are on the crystal's structure and ground state.", "r²SCAN puts the magnetic metals Cr, Fe and Co too low in energy beside many of their compounds, so one that has been made can seem unstable, most of all where that element is among its competing phases.", "r²SCAN can give a metal moments that are too large, or that the real one lacks, and can choose the wrong order."], "structure": {"cell": {"a": 9.868, "c": 4.984}, "sites": [["Ti", "16k", 0.0813, 0.221, 0], ["Fe", "4b", 0, 0.5, 0.25], ["Ge", "4a", 0, 0, 0.25], ["Ge", "8h", 0.1559, 0.6559, 0]], "relaxed_in": "r²SCAN", "starting_structure": "a calculated one from the Alexandria database"}, "values": {"mean_charges_e": {"Ti": 1.13, "Fe": 0.05, "Ge": -1.52}, "mean_basin_volumes_Å3": {"Ti": 11.3, "Fe": 13.3, "Ge": 20.9}}, "ground_state": {"method": "r²SCAN", "program": "our DFT code", "energy_above_hull_meV_per_atom": 32, "magnetic_order": "antiferromagnetic"}, "run_times": {"this_property": ["Our DFT code, r²SCAN single point with Bader charges (32 atoms, 180 k-points, spin-polarised): 50 s on 16 vCPUs (AMD EPYC)."]}}